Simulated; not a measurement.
{"formula": "BaCu2Zn", "space_group": "R-3m", "property": "Bader charges", "method": {"name": "r²SCAN, with Bader's analysis of the density", "program": "our DFT code", "known_error": "In our tests on over 100 crystals, our DFT code's and VASP's mean charges of an element differed by 0.01 e in the median, and by about 0.3 e at most, in perchlorates, where our DFT code's match a calculation with all the electrons."}, "notes": ["A Bader charge is not an oxidation state: in a salt it's usually smaller, and in an alloy it also counts how the atoms share the space.", "Our own script averages the atoms' charges, and gives any maximum of the density on a bond between two like atoms of a non-metal or metalloid to those atoms.", "Electrons between the atoms, as in an electride, count as an atom's unless the density has a maximum there."], "values": {"mean_charges_e": {"Ba": 1.14, "Cu": -0.49, "Zn": -0.17}, "mean_basin_volumes_Å3": {"Ba": 30.6, "Cu": 19.4, "Zn": 19.8}}, "structure": {"cell": {"a": 4.306, "c": 16.663}, "sites": [["Ba", "3a", 0, 0, 0], ["Cu", "6c", 0, 0, 0.1859], ["Zn", "3b", 0, 0, 0.5]], "relaxed_in": "r²SCAN", "starting_structure": "a calculated one from the Alexandria database"}, "ground_state": {"method": "r²SCAN", "program": "our DFT code", "energy_above_hull_meV_per_atom": 0, "magnetic_order": "none"}, "run_times": {"this_property": ["Our DFT code, r²SCAN single point with Bader charges (4 atoms, 2,560 k-points): 28 s on 4 vCPUs (AMD EPYC)."]}}